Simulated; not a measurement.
{"series": "Al(N(CH3)2)Cl*, on the clean faces of conductors", "what_changes": "the face", "about": "These values are gathered from the members' own records, and the series may have further members that aren't given here. A pair of members is compared in the methods that have both. The methods disagree on it if two put it in opposite orders, each by more than any stated margin, and it's otherwise too close to tell if one is within that margin. Signs are counted likewise. A percentage is null where the mean size is within the margin. Agreement between methods doesn't show that they're right.", "quantities": [{"quantity": "the energy of Al(solid) + 2 CH4(g) + NH3(g) + HCl(g) → Al(N(CH3)2)Cl* + 3 H2(g), in eV", "methods_and_checks": ["Plane-wave PAW DFT. rev-vdW-DF2 made the structures and vibrations, from starts that learned potentials proposed, and r²SCAN+rVV10, optB88-vdW and RPBE are single points on those structures. optB88-vdW is close kin to rev-vdW-DF2, so their agreement shows little, and RPBE has no dispersion, so it binds large fragments too weakly. A star marks what is adsorbed. Each fragment is alone in its cell on a clean face, where a film that grows is crowded and rough. Energies are electronic, with no zero-point energy unless they say so. Against 9 binding energies of H, O and small molecules on Ru, Rh and Ir, derived from measurements, the mean absolute error was 0.33 eV (29% of the mean size) in rev-vdW-DF2, 0.49 (43%) in r²SCAN+rVV10, 0.33 (29%) in optB88-vdW and 0.29 (25%) in RPBE. In rev-vdW-DF2, all of them were too strong. RPBE's error is mostly that of NH₃ and two alkanes, which it binds too weakly or not at all. In rev-vdW-DF2, 7 differences between them of over 0.2 eV (0.61 on average) were 25% off, and 100% had the right sign. So rev-vdW-DF2 missed our pass mark (0.2 eV and 25%, with differences under 50% off and 85% right in sign). Trends between faces are barely tested. No measured case had a halogen, a precursor or a large ligand, or was on Mo or a compound. In all 26 whole reactions that were checked against tabulated enthalpies (of metal halides, carbonyls and RuO₄), all four methods put the way from the gaseous precursor to the film too far uphill, by a mean 1.6 to 1.9 eV a molecule (47% to 57% of the mean size). Their spread doesn't show this error, and how it's shared among the steps is unknown."], "members": [{"member": "Al₃Sc(111)", "rev-vdW-DF2": -0.88, "r²SCAN+rVV10": -0.73, "optB88-vdW": -1.14, "RPBE": 0.43}, {"member": "Al₃Ta(110)", "rev-vdW-DF2": -1.14, "r²SCAN+rVV10": -1.05, "optB88-vdW": -1.36, "RPBE": 0.2}, {"member": "Al₃Ti(110)", "rev-vdW-DF2": -1.36, "r²SCAN+rVV10": -1.26, "optB88-vdW": -1.58, "RPBE": -0.03}, {"member": "CoAl(110)", "rev-vdW-DF2": -1.59, "r²SCAN+rVV10": -1.46, "optB88-vdW": -1.84, "RPBE": -0.16}, {"member": "D0₂₃-ZrAl₃(110)", "rev-vdW-DF2": -1.39, "r²SCAN+rVV10": -1.26, "optB88-vdW": -1.6, "RPBE": -0.06}, {"member": "IrAl(110)", "rev-vdW-DF2": -2.08, "r²SCAN+rVV10": -2.08, "optB88-vdW": -2.35, "RPBE": -0.64}, {"member": "NiAl(100)", "rev-vdW-DF2": -1.73, "r²SCAN+rVV10": -1.64, "optB88-vdW": -1.99, "RPBE": -0.39}, {"member": "NiAl(110)", "rev-vdW-DF2": -1.36, "r²SCAN+rVV10": -1.35, "optB88-vdW": -1.62, "RPBE": 0.06}, {"member": "Ni₂Al₃(10-11)", "rev-vdW-DF2": -1.32, "r²SCAN+rVV10": -1.24, "optB88-vdW": -1.58, "RPBE": -0.03}, {"member": "RhAl(110)", "rev-vdW-DF2": -1.77, "r²SCAN+rVV10": -1.72, "optB88-vdW": -2.04, "RPBE": -0.33}, {"member": "RuAl(100)", "rev-vdW-DF2": -0.95, "r²SCAN+rVV10": -0.81, "optB88-vdW": -1.24, "RPBE": 0.39}, {"member": "RuAl(110)", "rev-vdW-DF2": -1.65, "r²SCAN+rVV10": -1.65, "optB88-vdW": -1.87, "RPBE": -0.17}, {"member": "γ-TiAl(110)", "rev-vdW-DF2": -1.44, "r²SCAN+rVV10": -1.37, "optB88-vdW": -1.66, "RPBE": -0.14}, {"member": "η₂-CuAl(001)", "rev-vdW-DF2": -1.38, "r²SCAN+rVV10": -1.23, "optB88-vdW": -1.69, "RPBE": 0.04}, {"member": "θ-CuAl₂(001)", "rev-vdW-DF2": -1.18, "r²SCAN+rVV10": -1.04, "optB88-vdW": -1.52, "RPBE": 0.1}, {"member": "θ-CuAl₂(101)", "rev-vdW-DF2": -0.96, "r²SCAN+rVV10": -0.96, "optB88-vdW": -1.19, "RPBE": 0.39}], "agreement": {"margin": 0.05, "all methods but RPBE": {"on_each_member's_sign": {"agree": 16, "disagree": 0}, "on_each_pair's_order": {"agree": 101, "disagree": 1, "too_close_to_tell": 18}}, "all methods": {"on_each_member's_sign": {"agree": 7, "disagree": 6, "too_close_to_tell": 3}, "on_each_pair's_order": {"agree": 97, "disagree": 8, "too_close_to_tell": 15}}, "r²SCAN+rVV10 against rev-vdW-DF2": {"on_each_member's_sign": {"agree": 16, "disagree": 0}, "on_each_pair's_order": {"agree": 104, "disagree": 0, "too_close_to_tell": 16}, "mean_difference": 0.0831, "mean_absolute_difference_as_percent_of_the_mean_size": 6.0, "mean_absolute_difference_in_changes_between_members_as_percent_of_their_mean_size": 17.3}, "optB88-vdW against rev-vdW-DF2": {"on_each_member's_sign": {"agree": 16, "disagree": 0}, "on_each_pair's_order": {"agree": 103, "disagree": 0, "too_close_to_tell": 17}, "mean_difference": -0.256, "mean_absolute_difference_as_percent_of_the_mean_size": 18.4, "mean_absolute_difference_in_changes_between_members_as_percent_of_their_mean_size": 10.8}, "RPBE against rev-vdW-DF2": {"on_each_member's_sign": {"agree": 7, "disagree": 6, "too_close_to_tell": 3}, "on_each_pair's_order": {"agree": 100, "disagree": 1, "too_close_to_tell": 19}, "mean_difference": 1.36, "mean_absolute_difference_as_percent_of_the_mean_size": 98.5, "mean_absolute_difference_in_changes_between_members_as_percent_of_their_mean_size": 19.2}}}]}